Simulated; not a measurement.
{"formula": "Y8Ge5Sb", "space_group": "I-4", "property": "magnetic ground state among collinear orders", "method": {"name": "r²SCAN", "program": "dft", "known_error": "On metals with no moment on V to Ni or in an f shell in our tests, it told rightly whether a magnet has a net moment or is an antiferromagnet in 4 of 7, gave moments to 7 of 18 that have no magnetic order, and made weak magnets' moments several times too large. Its competing phases and elements may have used any of our builds. Put on one zero, their energies agreed within 0.13 meV per atom in nine of ten, but about one magnetic run in fifty ended in another state."}, "notes": ["The moments are spins alone, and a site's is that within a sphere whose radius is about 0.4 of its atom's shortest bond.", "A label such as Y2 counts that element's sites, in the structure's order.", "The values with spin–orbit coupling rest on a further run, with no atom moved and the spins started along c. All the others leave it out.", "The polarisation is averaged over about 0.1 eV."], "caution": "Some of these results are doubtful; see the notes after them.", "values": {"magnetic_order": "ferromagnetic", "kind_of_order_is_decided_in_this_method": false, "net_moment_μB_per_formula_unit": 0.75, "magnetisation_T": 0.025, "site_moments_μB": {"Y2": 0.06}, "spin_polarisation_at_fermi_level_percent": 41, "with_spin_orbit": {"net_spin_moment_μB_per_formula_unit": 0.75}, "without_it_on_the_same_k_points": {"net_spin_moment_μB_per_formula_unit": 0.77}, "list_of_orders": [{"order": "parallel spins", "energy_meV_per_magnetic_atom": 0}, {"order": "no moments", "energy_meV_per_magnetic_atom": 1.4}]}, "structure": {"cell": {"a": 8.946, "c": 8.841}, "sites": [["Y", "8g", 0.0645, 0.3123, 0.9366], ["Y", "8g", 0.0685, 0.1733, 0.3133], ["Ge", "2a", 0, 0, 0], ["Ge", "8g", 0.129, 0.2502, 0.6244], ["Sb", "2c", 0, 0.5, 0.25]], "relaxed_in": "r²SCAN", "starting_structure": "a calculated one from the Alexandria database"}, "ground_state": {"method": "r²SCAN", "program": "dft", "energy_above_hull_meV_per_atom": 19}, "notes_on_the_results": {"notes": ["By their coarse meshes of k-points, the list's energies can be several meV off.", "The magnetic order is undecided, since no order with opposed spins was tried. The values are for parallel spins. DFT often gives a metal weak moments that the real one lacks, so this one's may not be real.", "This is the lowest state found from two collinear starts. The list's distances and energies, per Y, are from rougher runs with fewer k-points, on the structure relaxed from parallel spins. With the full k-points, and relaxed only where that promised a gain, the best other state lies 0.9 meV per Y higher."]}}